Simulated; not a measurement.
{"formula": "La2PmCuS5", "space_group": "Cmc2_1", "property": "band gap", "method": {"name": "HSE06, without phonons or spin–orbit coupling", "program": "our DFT code", "known_error": "In our tests on 80 compounds of Cu or Ag, HSE06 missed the measured gap by 0.35 eV on average, and was usually too narrow."}, "notes": ["Real 4f levels can lie within the gap, and absorb light below it.", "Coordinates of k are in the reciprocal axes of the conventional cell.", "The remaining notes are on the crystal's structure and ground state.", "Pm is calculated as trivalent, with its 4f electrons held in the core, so their moment and levels are left out. Its PAW file is pslibrary's, regenerated with an added f projector that was set by agreement with VASP.", "r²SCAN puts Cu's and Ag's filled d levels too high, so such a compound's gap is typically 0.6 to 1.1 eV too narrow, and can close."], "values": {"band_gap_eV": 0.46, "gap_type": "indirect", "valence_top_at": "Γ", "conduction_bottom_at": "zone-boundary point k = (0, 1, 0)", "least_direct_gap_eV": 0.53, "least_direct_gap_at": "zone-boundary point k = (0, 1, 0)"}, "structure": {"cell": {"a": 3.999, "b": 16.751, "c": 12.173}, "sites": [["La", "4a", 0, 0.1143, 0], ["La", "4a", 0, 0.1179, 0.3463], ["Pm", "4a", 0, 0.1777, 0.6662], ["Cu", "4a", 0, 0.4505, 0.2701], ["S", "4a", 0, 0.0138, 0.6839], ["S", "4a", 0, 0.2999, 0.0042], ["S", "4a", 0, 0.3159, 0.3304], ["S", "4a", 0, 0.3449, 0.6736], ["S", "4a", 0, 0.4933, 0.9406]], "relaxed_in": "r²SCAN", "starting_structure": "a calculated one from the Alexandria database"}, "ground_state": {"method": "r²SCAN", "program": "our DFT code", "energy_above_hull_meV_per_atom": 21, "band_gap_eV": 0.0, "magnetic_order_without_4f_moments": "none"}, "run_times": {"this_property": ["Our DFT code, HSE06 single point with band energies, 2 runs (18 atoms, 60 k-points): 7.9 min (bands at 5 k-points) and 8.7 min (bands at 3 k-points) on 32 vCPUs (Intel Xeon).", "Our DFT code, HSE06 single point (18 atoms, 60 k-points): 4.2 min on 32 vCPUs (Intel Xeon).", "Together these used 11 vCPU-hours."]}}